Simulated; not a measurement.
{"formula": "CsGeI3", "space_group": "R3m", "property": "relaxed structure and ground state", "method": {"name": "PBEsol", "program": "dft", "in_general": "The crystal is relaxed with density functional theory in a plane-wave PAW code, using PBEsol, a GGA functional, with spin. DFT starts from a learned potential's guess (PET-MAD or PET-OMat) where that lies near the starting structure, and from the starting structure too where the guess goes far. A few collinear magnetic orders are tried wherever a moment survives, and the relaxation keeps the starting symmetry unless such an order lowers it. All this is at 0 K, for perfectly ordered crystals, without zero-point energy, spin–orbit coupling, a Hubbard U or long-range dispersion forces.", "caveats": ["Spin–orbit coupling, which is left out, may narrow this gap. In our tests on 207 iodides, pooled over methods from PBE and r²SCAN to hybrids and G₀W₀, it took 0.2 eV off the gap in the median, and up to 0.5."]}, "structure": {"cell": {"a": 8.257, "c": 10.292}, "sites": [["Cs", "3a", 0, 0, 0], ["Ge", "3a", 0, 0, 0.4754], ["I", "9b", 0.1673, 0.8327, 0.3354]], "relaxed_in": "PBEsol", "starting_structure": "a measured one from the Crystallography Open Database", "before_relaxation": {"space_group": "R3m", "cell": {"a": 8.358, "c": 10.61}, "sites": [["Cs", "3a", 0, 0, 0], ["Ge", "3a", 0, 0, 0.4706], ["I", "9b", 0.1639, 0.8361, 0.3391]]}}, "values": {"volume_Å3_per_atom": 40.51, "density_g_per_cm3": 4.81, "formation_energy_eV_per_atom": -0.839, "band_gap_eV": 0.52, "least_direct_gap_eV": 0.54, "magnetic_order": "none"}, "measured": ["Measured at an unlisted temperature: a = 8.358 Å and c = 10.610 Å (Stoumpos et al., Journal of the American Chemical Society, 2015; COD 4123710). The relaxed volume is 5.3% smaller. In the measured cell, the relaxed fractional coordinates put every atom within 0.07 Å of its measured place."], "notes_on_the_results": {"notes": ["Relaxed CsGeI₃: space group R3m, 5 atoms in the primitive cell, 40.51 Å³ per atom, 4.81 g/cm³", "Neighbours: Cs has 12 I (6 at 4.13, 3 at 4.16 and 3 at 4.20 Å) [CsI₁₂ cuboctahedron]. Ge has 6 I (3 at 2.79 and 3 at 3.10 Å). I has 2 Ge at 2.79 and 3.10 Å (171° apart) and 4 Cs (2 at 4.13, 1 at 4.16 and 1 at 4.20 Å).", "Formation energy: −0.839 eV per atom, from bcc Cs (space group Im-3m), Ge (space group Fd-3m) and solid I₂ (space group Cmce).", "Magnetism: no moments survive from a start with parallel spins.", "Band gap (PBEsol): 0.52 eV, indirect, from the zone-boundary point k = (0, 0, 1.5) to a point near k = (0.01, 0.96, 0.51). At their nearest, the two edges' k-points lie 0.03 Å⁻¹ apart. The least direct gap is 0.54 eV, at the zone-boundary point k = (0, 0, 1.5). Spin–orbit coupling, which is left out, may narrow this gap. In our tests on 207 iodides, pooled over methods from PBE and r²SCAN to hybrids and G₀W₀, it took 0.2 eV off the gap in the median, and up to 0.5. Here k is in the reciprocal axes of the conventional cell."]}, "run_times": {"this_calculation": ["PBEsol single point (5 atoms, 54 k-points, spin-polarised): 9 s on 4 vCPUs (Intel Xeon).", "PBEsol relaxation, 2 runs (5 atoms): 57 s (108 k-points, 11 steps) and 72 s (196 k-points, 8 steps) on 4 vCPUs (Intel Xeon).", "PBEsol single point with band energies, 5 runs (5 atoms, 108 k-points): from 6 s (bands at 4 k-points) to 28 s (bands at 101 k-points) on 4 vCPUs, summing to 62 s.", "Together these used 13 vCPU-minutes."]}}